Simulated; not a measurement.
{"formula": "Co3Ga2Al", "space_group": "P4/mmm", "property": "relaxed structure and formation energy", "method": {"name": "r²SCAN", "program": "dft", "known_error": "On magnetic metals in our tests, it missed measured formation enthalpies by 0.08 eV per atom and volumes by 2% on average."}, "notes": ["A learned potential took the relaxation's first steps, and DFT finished it. No distortion of lower symmetry was looked for, except any that an order of spins or orbitals brings, so the crystal may be unstable against one.", "The hull is built from a list of measured and predicted phases of these elements, in the same method. Most of those were relaxed by a learned potential and then loosely by DFT, which in a few left the potential's cell as it was.", "In our tests the cohesive energies of 22 transition metals missed by 0.4 eV per atom on average, and a compound carries its elements' errors in proportion.", "The states at the Fermi level are averaged over about 0.1 eV.", "A label such as Co1 counts that element's sites, in the structure's order.", "The formation energy is relative to ferromagnetic fcc Co (lower in r²SCAN than its usual form), α-Ga and fcc Al.", "Our list of phases has no other structure of this formula, so none was compared.", "r²SCAN puts the magnetic metals Cr, Fe and Co too low in energy beside many of their compounds, so one that has been made can seem unstable, most of all where that element is among its competing phases. In our tests, the formation energies of CoSb, Co₂P, Zr₂Co, HfCo₂, FeGe, FeSi and Cr₃Si lay about 0.1 to 0.2 eV per atom above measured ones, but those of Pt's alloys with Cr or Fe (CrPt₃, FePt, FePt₃ and Fe₃Pt) lay about as far below.", "r²SCAN can give a metal moments that are too large, or that the real one lacks, and can choose the wrong order."], "values": {"formation_energy_eV_per_atom": -0.307, "energy_above_hull_meV_per_atom": 0, "cohesive_energy_eV_per_atom": 4.22, "band_gap_eV": 0.0, "states_at_fermi_level_per_eV_per_atom": 0.3, "unenhanced_sommerfeld_coefficient_mJ_per_K2_per_mol_of_atoms": 0.71, "density_g_per_cm3": 8.23, "volume_Å3_per_atom": 11.54, "magnetic_order": "antiferromagnetic", "kind_of_order_is_decided_in_this_method": true, "net_moment_μB_per_formula_unit": 0.0, "dimensions_of_bonding": 3, "is_polar": false, "nearest_neighbours_Å": {"Co–Ga": 2.46, "Co–Al": 2.47}, "neighbours": {"Co1": "8 Ga at 2.47 Å and 6 Co (2 at 2.80 and 4 at 2.87 Å)", "Co2": "4 Ga at 2.46 Å, 4 Al at 2.47 Å and 6 Co (2 at 2.80 and 4 at 2.87 Å)", "Ga": "8 Co (4 at 2.46 and 4 at 2.47 Å), 1 Al at 2.79 Å and 5 Ga (1 at 2.82 and 4 at 2.87 Å)", "Al": "8 Co at 2.47 Å, 2 Ga at 2.79 Å and 4 Al at 2.87 Å"}, "lowest_mixture_of_other_formulas": [{"formula": "Co4Ga3Al", "space_group": "P4/mmm", "share_of_atoms": 0.667, "formation_energy_eV_per_atom": -0.278, "structure_is_from": "Alexandria"}, {"formula": "Co2GaAl", "space_group": "P4/mmm", "share_of_atoms": 0.333, "formation_energy_eV_per_atom": -0.365, "structure_is_from": "the Materials Project"}], "energy_above_that_mixture_meV_per_atom": 0}, "structure": {"cell": {"a": 2.872, "c": 8.395}, "sites": [["Co", "1a", 0, 0, 0], ["Co", "2g", 0, 0, 0.3332], ["Ga", "2h", 0.5, 0.5, 0.168], ["Al", "1d", 0.5, 0.5, 0.5]], "relaxed_in": "r²SCAN", "before_relaxation": {"source": "a calculated one from the Open Quantum Materials Database", "space_group": "P4/mmm", "cell": {"a": 2.873, "c": 8.581}, "sites": [["Co", "1a", 0, 0, 0], ["Co", "2g", 0, 0, 0.3342], ["Ga", "2h", 0.5, 0.5, 0.1683], ["Al", "1d", 0.5, 0.5, 0.5]]}}, "notes_on_the_results": {"notes": ["The relaxed crystal is itself among the listed phases, one from OQMD.", "Its electrons could fill whole bands, but these overlap the next by at least 1.53 eV."]}, "run_times": {"relaxation_and_ground_state": ["The learned potential PET-OMat, first guess at the structure, which DFT may not use (6 atoms): 11 s on 4 vCPUs (AMD EPYC).", "r²SCAN single point, 16 runs: from 6 s (6 atoms, 600 k-points, light settings) to 3.8 min (12 atoms, 392 k-points, spin-polarised, light settings) on 4 vCPUs (AMD EPYC), summing to 11 min.", "r²SCAN single point, 6 runs (12 atoms, spin-polarised): from 12 s (400 k-points, light settings) to 59 s (576 k-points) on 16 vCPUs (AMD EPYC), summing to 3.0 min.", "r²SCAN relaxation (6 atoms, 486 k-points, spin-polarised, 5 steps): 89 s on 4 vCPUs (AMD EPYC).", "r²SCAN relaxation, 5 runs (12 atoms, spin-polarised): from 56 s (294 k-points, 8 steps) to 2.3 min (270 k-points, 7 steps) on 16 vCPUs, summing to 8.3 min.", "r²SCAN single point with band energies (12 atoms, 576 k-points, bands at 175 k-points, spin-polarised): 44 s on 16 vCPUs (AMD EPYC).", "Together these used 4.1 vCPU-hours."]}}